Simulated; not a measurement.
{"title": "SiH₄(g) + Cl* → H* + SiH₃Cl(g), at a surface Ge atom on Cl-covered Ge(110)", "sort": "exchange with a surface group", "process": "epitaxy on Ge from the vapour, or its doping, pretreatment or contamination", "equation": "SiH₄(g) + Cl* → H* + SiH₃Cl(g)", "surface": "Cl-covered Ge(110): unreconstructed. Each dangling bond bears Cl. That layer is crowded, so taking an atom from it also relieves strain. The site is a surface Ge atom. In the equation, * marks a group on the surface.", "molecules": ["silane"], "series": [{"series": "exchange with a surface group, as the crystal changes (reaction: SiH₄(g) + Cl* → H* + SiH₃Cl(g); face: (110); cover of the other sites: Cl)", "what_changes": "the crystal", "here": "Ge, at a surface Ge atom"}, {"series": "exchange with a surface group, as the reaction changes (crystal: Ge; face: (110); cover of the other sites: Cl; at a surface Ge atom)", "what_changes": "the reaction", "here": "SiH₄(g) + Cl* → H* + SiH₃Cl(g)"}, {"series": "exchange with a surface group, as the face changes (reaction: SiH₄(g) + Cl* → H* + SiH₃Cl(g); crystal: Ge; cover of the other sites: Cl; at a surface Ge atom)", "what_changes": "the face", "here": "(110)"}], "method": {"slab": "The slab has 5 atomic layers, and was built at the bulk's r²SCAN+rVV10 lattice constants. Its lowest layer is held, as is the underside's ending of H. The top's reconstruction and cover were chosen, and weren't tested against others. For this record DFT relaxed all but the 24 held atoms of the slab's 84 (Ge₆₀H₁₂Cl₁₂), in a periodic cell of 12.00 by 11.31 Å at 90° (1.36 nm²) that is 27.5 Å high.", "dft": "Plane-wave PAW DFT in our DFT code, with a cutoff of 510 eV (around which the plane waves fade out), a 2×2 mesh of k-points shifted from Γ by 0.5 and 0.5 of a step, Gaussian smearing of 0.02 eV and a dipole correction. Each gas is one molecule in a box, at the same cutoff. Structures were converged on r²SCAN+rVV10's own forces, to 0.03 eV/Å unless a doubt says otherwise, by our optimiser, in which a learned potential only chooses the next point. Each energy is then a single point with a search for lower electronic states, magnetic ones included. The values in HSE06-D3(BJ), rev-vdW-DF2, RPBE and ωB97M-V are such single points on r²SCAN+rVV10's structures, and not those methods' own minima or saddles. RPBE has no dispersion term, so can put a state that dispersion binds, as it does a large adsorbed molecule, far too high.", "search": "Paths were searched with the potential PET-MAD (PET-MAD-S 1.6, learned from r²SCAN without spin), with D3(BJ) added. From 1 choice of reacting atoms it relaxed 118 poses with the bonds half made, tried to climb from 12 of them to saddles, and drove the bonds from 10 other starts, and found 15 paths, repeats included. 3 of the lowest paths were then tried in DFT. The record gives one that runs downhill from the gas if there is one, and otherwise the lowest, preferring those without side reactions. Each saddle has a negative curvature in DFT, and was followed down on both sides. A lower path, or another reaction altogether, may exist. Any barrier between the gas and the path's start wasn't searched for in DFT.", "clusters": "A value “on a cluster” is the slab's in ωB97M-V, plus the named method's less ωB97M-V's on H13ClGe4Si, which is cut from each structure around the reacting atoms, with H on its 9 cut bonds. A gas is its own cluster. Those runs are our DFT code's, all-electron and scalar-relativistic, with the functionals in x2c-TZVPPall with added diffuse functions, and with no counterpoise correction. CCSD(T) is on restricted Hartree–Fock orbitals, with a frozen core and frozen natural orbitals, in x2c-TZVPPall, and MP2 adds the step to x2c-QZVPPall with diffuse functions, without extrapolating. Whatever the cluster leaves out, such as most of a molecule's binding by dispersion, stays the hybrid's. As a test of the cut, the change from r²SCAN+rVV10 to ωB97M-V in the barrier differs by 0.05 eV between cluster and slab, or 3% of that value.", "zero_point_terms": "They are harmonic, from the vibrations of 10 atoms at and around the reacting bonds, with all the others held. Each is for r²SCAN+rVV10's own states, and needn't suit a method whose value is between others.", "warnings": "The optimiser's points go through the program's interface for dynamics, which can warn of a trajectory's energy whenever the search jumps to an unrelated structure. A real change of electronic state at a given structure shows against its single point, and is then listed as a doubt."}, "known_errors": ["This sort of step hasn't been checked against measurements. Where 17 of our saddles' energies from the gas were set against experiments, mostly for small molecules on silicon and metals, r²SCAN+rVV10 was off by 0.38 eV on average (70% of their mean size), and too low in 16. On the same structures the error was 0.30 eV (55%) in rev-vdW-DF2, 0.28 eV (51%) in RPBE.", "In 94 random steps of this kind, a second search with two to four times the tries found a path more than 0.1 eV lower, or one with no barrier, in 6, where barriers averaged 1.0 eV. Six slower ones hadn't ended, and neither search can find a mechanism that wasn't among its routes.", "On our structures, mostly of non-metals, VASP's single points repeated 133 of r²SCAN+rVV10's barriers to 0.008 eV on average (1% of their mean size), and 159 reaction energies to 0.012 eV (1%). A finer k-mesh moved such values by under 0.01 eV on average (under 1%), and by 0.17 eV at most.", "Energies are electronic ones, extrapolated to no smearing, with no zero-point, thermal or entropy terms and no spin–orbit coupling. They hold for this slab and coverage, and the slab's size wasn't varied for this case."], "reacting_bonds": {"site_and_mechanism": "the two bonds swap partners", "bonds_to_form": ["H86–Ge8", "Si85–Cl83"], "bonds_to_break": ["H86–Si85", "Ge8–Cl83"]}, "outcome": "One saddle was found on the path.", "values": [{"quantity": "barrier", "definition": "The energy of the saddle less that of the path's start.", "eV": {"r²SCAN+rVV10": 1.84, "CCSD(T) on a cluster": 2.07, "HSE06-D3(BJ)": 1.83, "rev-vdW-DF2": 1.72, "RPBE": 2.3, "ωB97M-V": 2.01}, "agreement": "The slab's 4 methods with dispersion span 0.29 eV, or 16% of r²SCAN+rVV10's value.", "zero_point_term_to_add_eV": {"r²SCAN+rVV10": 0.01}}, {"quantity": "saddle's energy from the gas", "definition": "The energy of the saddle less that of the reactants apart. It's negative where the saddle lies below the gas's level.", "eV": {"r²SCAN+rVV10": 1.64, "CCSD(T) on a cluster": 1.87, "HSE06-D3(BJ)": 1.66, "rev-vdW-DF2": 1.45, "RPBE": 2.35, "ωB97M-V": 1.81}, "agreement": "The slab's 4 methods with dispersion agree on the sign, and span 0.36 eV, or 22% of r²SCAN+rVV10's value. RPBE, without dispersion, has the same sign as r²SCAN+rVV10.", "zero_point_term_to_add_eV": {"r²SCAN+rVV10": 0.03}}, {"quantity": "reverse barrier", "definition": "The energy of the saddle less that of the path's end.", "eV": {"r²SCAN+rVV10": 2.52, "CCSD(T) on a cluster": 2.81, "HSE06-D3(BJ)": 2.56, "rev-vdW-DF2": 2.34, "RPBE": 3.18, "ωB97M-V": 2.74}, "agreement": "The slab's 4 methods with dispersion span 0.40 eV, or 16% of r²SCAN+rVV10's value.", "zero_point_term_to_add_eV": {"r²SCAN+rVV10": -0.02}}, {"quantity": "largest rise", "definition": "Each method's own largest rise from one state to a later one, between the reactants and the products, among the states that it calculated. In r²SCAN+rVV10 it's from the path's start to the saddle.", "eV": {"r²SCAN+rVV10": 1.84, "CCSD(T) on a cluster": 2.07, "HSE06-D3(BJ)": 1.83, "rev-vdW-DF2": 1.72, "RPBE": 2.35, "ωB97M-V": 2.01}, "agreement": "The slab's 4 methods with dispersion span 0.29 eV, or 16% of r²SCAN+rVV10's value.", "zero_point_term_to_add_eV": {"r²SCAN+rVV10": 0.01}}, {"quantity": "adsorption energy", "definition": "The energy of the path's start less that of the reactants apart. It's negative where the gas binds, before it reacts. Only places near the reacting sites were searched.", "eV": {"r²SCAN+rVV10": -0.2, "CCSD(T) on a cluster": -0.2, "HSE06-D3(BJ)": -0.17, "rev-vdW-DF2": -0.27, "RPBE": 0.05, "ωB97M-V": -0.2}, "agreement": "The slab's 4 methods with dispersion agree on the sign, and span 0.10 eV, or 50% of r²SCAN+rVV10's value. RPBE, without dispersion, has the opposite sign to r²SCAN+rVV10.", "zero_point_term_to_add_eV": {"r²SCAN+rVV10": 0.02}}, {"quantity": "reaction energy", "definition": "The energy of the products apart less that of the reactants apart. It's negative where the step releases energy. The surface after was relaxed from this path's end, and may not be in its lowest form.", "eV": {"r²SCAN+rVV10": -0.62, "CCSD(T) on a cluster": -0.65, "HSE06-D3(BJ)": -0.57, "rev-vdW-DF2": -0.64, "RPBE": -0.94, "ωB97M-V": -0.63}, "agreement": "The slab's 4 methods with dispersion agree on the sign, and span 0.07 eV, or 11% of r²SCAN+rVV10's value. RPBE, without dispersion, has the same sign as r²SCAN+rVV10.", "zero_point_term_to_add_eV": {"r²SCAN+rVV10": 0.03}}, {"quantity": "reaction energy before anything leaves", "definition": "The energy of the path's end less that of the reactants apart.", "eV": {"r²SCAN+rVV10": -0.88, "CCSD(T) on a cluster": -0.95, "HSE06-D3(BJ)": -0.9, "rev-vdW-DF2": -0.89, "RPBE": -0.83, "ωB97M-V": -0.92}, "agreement": "The slab's 4 methods with dispersion agree on the sign, and span 0.04 eV, or 5% of r²SCAN+rVV10's value. RPBE, without dispersion, has the same sign as r²SCAN+rVV10.", "zero_point_term_to_add_eV": {"r²SCAN+rVV10": 0.04}}, {"quantity": "desorption energy of what leaves", "definition": "The energy of the products apart less that of the path's end. It includes the surface's relaxation afterwards, and no barrier to it was searched for.", "eV": {"r²SCAN+rVV10": 0.25, "CCSD(T) on a cluster": 0.3, "HSE06-D3(BJ)": 0.32, "rev-vdW-DF2": 0.25, "RPBE": -0.11, "ωB97M-V": 0.29}, "agreement": "The slab's 4 methods with dispersion agree on the sign, and span 0.07 eV, or 28% of r²SCAN+rVV10's value. RPBE, without dispersion, has the opposite sign to r²SCAN+rVV10.", "zero_point_term_to_add_eV": {"r²SCAN+rVV10": -0.01}}], "rate_constants": {"about": "log₁₀ of rates in s⁻¹ over one saddle at one site, by harmonic transition-state theory. Each takes its method's energies, and r²SCAN+rVV10's quantum vibrations of the atoms that the zero-point terms cover, with those under 50 cm⁻¹ raised to that. The spread is that of the methods with dispersion. It isn't the whole error, since tunnelling, other paths, anharmonic motion and the other atoms' entropy are left out. None is given where a barrier is too low for the theory, or from a molecule that the method binds by under 3kT. They haven't been checked against measurements, and aren't rates of growth or etching.", "tables": [{"of": "From the gas over the saddle. It's for a free site and an ideal gas at 1 Torr, and holds while adsorbed molecules mostly desorb again. None is given where they would mostly fill the site.", "rates": [{"celsius": 300, "log10_per_second": {"r²SCAN+rVV10": -12.3, "CCSD(T) on a cluster": -14.3, "HSE06-D3(BJ)": -12.5, "rev-vdW-DF2": -10.7, "RPBE": -18.5, "ωB97M-V": -13.8}, "spread_in_decades": 3.6}, {"celsius": 400, "log10_per_second": {"r²SCAN+rVV10": -10.1, "CCSD(T) on a cluster": -11.8, "HSE06-D3(BJ)": -10.2, "rev-vdW-DF2": -8.7, "RPBE": -15.4, "ωB97M-V": -11.4}, "spread_in_decades": 3.1}, {"celsius": 500, "log10_per_second": {"r²SCAN+rVV10": -8.4, "CCSD(T) on a cluster": -9.9, "HSE06-D3(BJ)": -8.5, "rev-vdW-DF2": -7.2, "RPBE": -13.0, "ωB97M-V": -9.5}, "spread_in_decades": 2.7}]}, {"of": "From the path's start over the saddle. The molecule can desorb instead, so this doesn't rank gases by how readily they react.", "rates": [{"celsius": 300, "log10_per_second": {"r²SCAN+rVV10": -5.7, "CCSD(T) on a cluster": -7.7, "HSE06-D3(BJ)": null, "rev-vdW-DF2": -4.7, "RPBE": null, "ωB97M-V": -7.2}}, {"celsius": 400, "log10_per_second": {"r²SCAN+rVV10": null, "CCSD(T) on a cluster": -5.1, "HSE06-D3(BJ)": null, "rev-vdW-DF2": -2.5, "RPBE": null, "ωB97M-V": -4.7}}, {"celsius": 500, "log10_per_second": {"r²SCAN+rVV10": null, "CCSD(T) on a cluster": null, "HSE06-D3(BJ)": null, "rev-vdW-DF2": -0.8, "RPBE": null, "ωB97M-V": null}}]}, {"of": "Backwards from the path's end over the saddle. The molecule can desorb instead, so this doesn't rank gases by how readily they react.", "rates": [{"celsius": 300, "log10_per_second": {"r²SCAN+rVV10": -11.0, "CCSD(T) on a cluster": -13.6, "HSE06-D3(BJ)": -11.3, "rev-vdW-DF2": -9.4, "RPBE": null, "ωB97M-V": -12.9}, "spread_in_decades": 4.2}, {"celsius": 400, "log10_per_second": {"r²SCAN+rVV10": -7.7, "CCSD(T) on a cluster": -10.0, "HSE06-D3(BJ)": -8.0, "rev-vdW-DF2": -6.4, "RPBE": null, "ωB97M-V": -9.4}, "spread_in_decades": 3.6}, {"celsius": 500, "log10_per_second": {"r²SCAN+rVV10": -5.3, "CCSD(T) on a cluster": -7.3, "HSE06-D3(BJ)": -5.6, "rev-vdW-DF2": -4.2, "RPBE": null, "ωB97M-V": -6.8}, "spread_in_decades": 3.1}]}]}, "states": {"about": "All of these are r²SCAN+rVV10's, unless a key names another method. An atom's number is its place in the cell, and a bonded neighbour is any atom within about 1.3 times the sum of the covalent radii, which at a saddle can be a mere contact. Energies count from the surface before the step, with any arriving gas far away. An imaginary wavenumber is from DFT's curvature along a direction that the optimiser's model gave, so its size is a lower limit. Stiff vibrations are the harmonic ones above 1300 cm⁻¹, of the atoms around the reacting bonds alone. Bader's charges are left out where their basins were doubtful, and on a slab with covalent bonds between like atoms, where their signs can mislead. Löwdin's are on another scale, and are too positive by the electrons that their orbitals miss, as their mean shows. A slab's gap and edges are those of the whole thin slab at its k-points, surface states and underside included, so they aren't the material's own. Those points omit Γ, so they can overstate even the slab's gap, and serve only to compare states. Where a molecule has no bound empty level, its LUMO is a state of its box. The dipole is the whole cell's, and is positive where its positive end is on top.", "in_order": [{"state": "the surface before the step", "is": "a minimum", "lengths_Å": {"Ge8–Cl83": 2.14}, "bonded_neighbours_Å": {"Ge8": "Cl83 2.14, Ge5 2.41, Ge4 2.41, Ge20 2.43", "Cl83": "Ge8 2.14"}, "loewdin_charges_e": {"Ge8": 0.3, "Cl83": -0.18, "mean of all atoms": 0.03}, "gap_eV": {"r²SCAN+rVV10": 1.99, "HSE06-D3(BJ)": 2.4}, "band_edges_from_the_vacuum_eV": {"r²SCAN+rVV10": {"highest_filled": -6.7, "lowest_empty": -4.71}, "HSE06-D3(BJ)": {"highest_filled": -6.96, "lowest_empty": -4.56}}, "dipole_e_Å": -1.37}, {"state": "the arriving gas", "is": "a molecule of SiH₄", "lengths_Å": {"H86–Si85": 1.48}, "stiff_vibrations_per_cm": [2237, 2242, 2243, 2244], "bonded_neighbours_Å": {"Si85": "H88 1.48, H87 1.48, H86 1.48, H89 1.48", "H86": "Si85 1.48"}, "loewdin_charges_e": {"Si85": 0.56, "H86": -0.08, "mean of all atoms": 0.05}, "homo_lumo_gap_eV": {"r²SCAN+rVV10": 8.81, "HSE06-D3(BJ)": 9.0}}, {"state": "the path's start", "is": "a minimum", "energy_eV": -0.2, "lengths_Å": {"H86–Ge8": 4.67, "Si85–Cl83": 3.54, "H86–Si85": 1.48, "Ge8–Cl83": 2.14}, "stiff_vibrations_per_cm": [2229, 2233, 2235, 2244], "bonded_neighbours_Å": {"Ge8": "Cl83 2.14, Ge20 2.40, Ge4 2.41, Ge5 2.41", "Cl83": "Ge8 2.14", "Si85": "H86 1.48, H87 1.48, H88 1.48, H89 1.48", "H86": "Si85 1.48"}, "loewdin_charges_e": {"Ge8": 0.28, "Cl83": -0.19, "Si85": 0.54, "H86": -0.08, "mean of all atoms": 0.03}, "gap_eV": {"r²SCAN+rVV10": 1.91, "HSE06-D3(BJ)": 2.32}, "dipole_e_Å": -1.39}, {"state": "the saddle", "is": "a saddle", "energy_eV": 1.64, "lengths_Å": {"H86–Ge8": 1.73, "Si85–Cl83": 2.38, "H86–Si85": 1.76, "Ge8–Cl83": 2.38}, "angles_deg": {"Si85–H86–Ge8": 133, "Cl83–Ge8–H86": 71, "H86–Si85–Cl83": 71, "Ge8–Cl83–Si85": 85}, "imaginary_wavenumber_per_cm": 346, "stiff_vibrations_per_cm": [1411, 2203, 2210, 2281], "bonded_neighbours_Å": {"Ge8": "H86 1.73, Cl83 2.38, Ge5 2.42, Ge4 2.42, Ge20 2.51", "Cl83": "Si85 2.38, Ge8 2.38", "Si85": "H89 1.47, H87 1.48, H88 1.48, H86 1.76, Cl83 2.38", "H86": "Ge8 1.73, Si85 1.76"}, "loewdin_charges_e": {"Ge8": 0.28, "Cl83": -0.18, "Si85": 0.7, "H86": -0.12, "mean of all atoms": 0.03}, "gap_eV": {"r²SCAN+rVV10": 1.78, "HSE06-D3(BJ)": 2.18}, "dipole_e_Å": -1.14}, {"state": "the path's end", "is": "a minimum", "energy_eV": -0.88, "lengths_Å": {"H86–Ge8": 1.52, "Si85–Cl83": 2.06, "H86–Si85": 4.18, "Ge8–Cl83": 4.1}, "stiff_vibrations_per_cm": [2168, 2246, 2256, 2263], "bonded_neighbours_Å": {"Ge8": "H86 1.52, Ge5 2.40, Ge4 2.40, Ge20 2.40", "Cl83": "Si85 2.06", "Si85": "H88 1.48, H89 1.48, H87 1.48, Cl83 2.06", "H86": "Ge8 1.52"}, "loewdin_charges_e": {"Ge8": 0.11, "Cl83": -0.26, "Si85": 0.78, "H86": 0.04, "mean of all atoms": 0.03}, "gap_eV": {"r²SCAN+rVV10": 1.97, "HSE06-D3(BJ)": 2.37}, "dipole_e_Å": -1.16}, {"state": "the surface after the step", "is": "a minimum", "lengths_Å": {"H86–Ge8": 1.52}, "stiff_vibrations_per_cm": [2157], "bonded_neighbours_Å": {"Ge8": "H86 1.52, Ge5 2.40, Ge4 2.41, Ge20 2.41", "H86": "Ge8 1.52"}, "loewdin_charges_e": {"Ge8": 0.11, "H86": 0.04, "mean of all atoms": 0.03}, "gap_eV": {"r²SCAN+rVV10": 1.97, "HSE06-D3(BJ)": 2.37}, "band_edges_from_the_vacuum_eV": {"r²SCAN+rVV10": {"highest_filled": -6.63, "lowest_empty": -4.66}, "HSE06-D3(BJ)": {"highest_filled": -6.87, "lowest_empty": -4.5}}, "dipole_e_Å": -1.31}, {"state": "the leaving gas", "is": "a molecule of SiH₃Cl", "lengths_Å": {"Si85–Cl83": 2.05}, "stiff_vibrations_per_cm": [2246, 2256, 2256], "bonded_neighbours_Å": {"Cl83": "Si85 2.05", "Si85": "H88 1.48, H87 1.48, H89 1.48, Cl83 2.05"}, "loewdin_charges_e": {"Cl83": -0.26, "Si85": 0.8, "mean of all atoms": 0.06}, "homo_lumo_gap_eV": {"r²SCAN+rVV10": 7.31, "HSE06-D3(BJ)": 7.87}}]}, "structures": {"about": "Positions in Å of the reacting groups and the atoms that hold them, with the vacuum along +z. The slab is periodic in its plane, so two bonded atoms may be printed a cell apart. The minima and saddles are r²SCAN+rVV10's.", "the path's start": "Ge4 2.00 4.32 15.23; Ge5 6.00 4.32 15.23; Ge8 4.00 5.65 15.05; Ge20 4.00 7.09 13.13; Cl83 4.00 6.92 16.78; Si85 4.02 6.27 20.25; H86 4.07 4.91 19.66; H87 4.03 6.16 21.73; H88 5.20 7.04 19.81; H89 2.78 6.95 19.82", "the saddle": "Ge4 1.95 4.28 15.23; Ge5 6.03 4.27 15.22; Ge8 3.99 5.57 15.35; Ge20 4.00 6.99 13.27; Cl83 4.11 7.72 16.38; Si85 3.94 6.50 18.42; H86 3.97 5.37 17.07; H87 4.88 5.52 19.02; H88 4.29 7.80 19.04; H89 2.50 6.25 18.61", "the path's end": "Ge4 2.06 4.35 15.16; Ge5 5.94 4.35 15.16; Ge8 4.00 5.77 15.16; Ge20 4.00 7.07 13.14; Cl83 4.03 6.42 19.21; Si85 4.00 8.17 20.30; H86 4.00 6.62 16.42; H87 5.20 8.19 21.17; H88 4.01 9.31 19.37; H89 2.77 8.17 21.12"}, "run_times": ["relaxations with the learned potential PET-MAD and D3(BJ) (84 atoms): 39 s on 8 vCPUs (AMD EPYC).", "search for the step's paths with the learned potential PET-MAD and D3(BJ) (89 atoms): 940 s on 16 vCPUs (AMD EPYC).", "r²SCAN+rVV10 relaxation in our DFT code, with the learned potential PET-MAD choosing the steps, 5 runs (84 to 89 atoms): 84 to 252 s each on 16 vCPUs (AMD EPYC).", "r²SCAN+rVV10 single point in our DFT code, with a search for lower electronic states, 8 runs (84 to 89 atoms): 116 to 168 s each on 16 vCPUs (AMD EPYC).", "r²SCAN+rVV10 relaxation of a molecule in our DFT code, with the learned potential PET-MAD choosing the steps, 2 runs (5 atoms): 19 to 20 s each on 8 vCPUs (AMD EPYC).", "r²SCAN+rVV10 single point of a molecule in our DFT code, with a search for lower electronic states, 2 runs (5 atoms): 20 to 60 s each on 8 vCPUs (AMD EPYC, Intel Xeon).", "r²SCAN+rVV10 search for saddles and their ends in our DFT code, with the learned potential PET-MAD choosing the steps (89 atoms): 1,228 s on 16 vCPUs (AMD EPYC).", "rev-vdW-DF2 single point of a molecule in our DFT code, with a search for lower electronic states, 2 runs (5 atoms): 10 to 27 s each on 8 vCPUs (AMD EPYC).", "RPBE single point of a molecule in our DFT code, with a search for lower electronic states, 2 runs (5 atoms): 6 to 16 s each on 8 vCPUs (AMD EPYC).", "HSE06-D3(BJ) single point of a molecule in our DFT code, with a search for lower electronic states, 2 runs (5 atoms): 15 to 59 s each on 8 vCPUs (AMD EPYC, Intel Xeon).", "ωB97M-V single point of a molecule in our DFT code, with a search for lower electronic states, 2 runs (5 atoms): 37 to 69 s each on 8 vCPUs (AMD EPYC).", "rev-vdW-DF2 single point in our DFT code, with a search for lower electronic states (84 atoms): 103 s on 16 vCPUs (AMD EPYC).", "RPBE single point in our DFT code, with a search for lower electronic states (84 atoms): 72 s on 16 vCPUs (AMD EPYC).", "HSE06-D3(BJ) single point in our DFT code, with a search for lower electronic states (84 atoms): 20 s on one H200.", "ωB97M-V single point in our DFT code, with a search for lower electronic states (84 atoms): 62 s on one H200.", "rev-vdW-DF2 single points on 4 structures in our DFT code, with a search for lower electronic states (89 atoms): 331 s on 16 vCPUs (AMD EPYC).", "RPBE single points on 4 structures in our DFT code, with a search for lower electronic states (89 atoms): 507 s on 16 vCPUs (AMD EPYC).", "HSE06-D3(BJ) single points on 4 structures in our DFT code, with a search for lower electronic states (89 atoms): 91 s on one H200.", "ωB97M-V single points on 4 structures in our DFT code, with a search for lower electronic states (89 atoms): 237 s on one H200.", "r²SCAN+rVV10 force constants by finite differences in our DFT code, 5 runs (84 to 89 atoms): 495 to 878 s each on 16 vCPUs (AMD EPYC).", "r²SCAN+rVV10 force constants by finite differences in our DFT code, 2 runs (5 atoms): 48 to 230 s each on 8 vCPUs (AMD EPYC, Intel Xeon).", "single points of a molecule or a capped cluster in HSE06-D3(BJ), ωB97M-V, r²SCAN+rVV10, in a triple-zeta basis, in our DFT code, 7 runs (5 to 19 atoms): 3 to 54 s each on 8 vCPUs (AMD EPYC, Intel Xeon).", "CCSD(T) of a molecule or a capped cluster in a triple-zeta basis, with MP2 in a quadruple-zeta one, in our DFT code, 5 runs (14 to 19 atoms): 45 to 117 s each on 16 vCPUs (AMD EPYC, Intel Xeon).", "CCSD(T) of a molecule or a capped cluster in a triple-zeta basis, with MP2 in a quadruple-zeta one, in our DFT code, 2 runs (5 atoms): 4 to 6 s each on 8 vCPUs (AMD EPYC)."]}